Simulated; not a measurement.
{"formula": "Sr3Fe2Ge3O12", "space_group": "Ia-3d", "property": "relaxed structure and formation energy", "method": {"name": "r²SCAN+U (U = 2.5 eV on Fe)", "program": "dft", "known_error": "On oxides and halides with a U in our tests, it missed measured formation enthalpies by 0.03 eV per atom and volumes by 1% on average. Its competing phases and elements may have used any of our builds. Put on one zero, their energies agreed within 0.13 meV per atom in nine of ten, but about one magnetic run in fifty ended in another state."}, "notes": ["A learned potential took the relaxation's first steps, and DFT finished it. No distortion of lower symmetry was looked for, except any that an order of spins or orbitals brings, so the crystal may be unstable against one.", "The hull is built from a list of measured and predicted phases of these elements, in the same method. Most of those were relaxed by a learned potential and then loosely by DFT, which in a few left the potential's cell as it was.", "The energies of the metals with a U, and of O₂, F₂ and Cl₂, each have a shift that is fitted to measured formation enthalpies.", "The formation energy is relative to fcc Sr (ferromagnetic in r²SCAN, unlike the real metal; the moments lower that metal by about 8 meV per Sr atom), Fe's fitted energy, diamond Ge and O₂'s fitted energy.", "Our list of phases has no other structure of this formula, so none was compared.", "Its gap is called direct or indirect in the zone of the magnetic cell, which is twice as large as the crystal's primitive cell and folds its bands.", "In our tests on oxides, the gap in r²SCAN with a U missed measured ones by 0.5 eV on average, and was about as often too wide as too narrow.", "r²SCAN+U can choose the wrong magnetic order, or give one to a crystal that really has none."], "values": {"formation_energy_eV_per_atom": -2.388, "energy_above_hull_meV_per_atom": 0, "band_gap_eV": 2.75, "gap_is_direct": false, "least_direct_gap_eV": 2.81, "density_g_per_cm3": 5.16, "volume_Å3_per_atom": 12.62, "magnetic_order": "antiferromagnetic", "kind_of_order_is_decided_in_this_method": true, "net_moment_μB_per_formula_unit": 0.0, "dimensions_of_bonding": 3, "is_polar": false, "nearest_neighbours_Å": {"Ge–O": 1.77, "Fe–O": 2.05, "Sr–O": 2.49}, "neighbours": {"Sr": "8 O (4 at 2.49 and 4 at 2.63 Å)", "Fe": "6 O at 2.05 Å [FeO₆ octahedron]", "Ge": "4 O at 1.77 Å [GeO₄ tetrahedron, angles 103 to 113°]", "O": "1 Ge at 1.77 Å, 1 Fe at 2.05 Å (Ge–O–Fe 135°) and 2 Sr at 2.49 and 2.63 Å"}, "shortest_distances_of_other_pairs_Å": {"Sr–Ge": 3.16, "Sr–Fe": 3.53, "Fe–Ge": 3.53, "Sr–Sr": 3.87, "Ge–Ge": 3.87}, "lowest_mixture_of_other_formulas": [{"formula": "SrGeO3", "space_group": "P-1", "share_of_atoms": 0.75, "formation_energy_eV_per_atom": -2.61, "structure_is_from": "the Materials Project"}, {"formula": "Fe2O3", "space_group": "R-3c", "share_of_atoms": 0.25, "formation_energy_eV_per_atom": -1.703, "structure_is_from": "the Materials Project"}], "energy_above_that_mixture_meV_per_atom": -5}, "structure": {"cell": {"a": 12.639}, "sites": [["Sr", "24c", 0.125, 0, 0.25], ["Fe", "16a", 0, 0, 0], ["Ge", "24d", 0.375, 0, 0.25], ["O", "96h", 0.0379, 0.0472, 0.6505]], "relaxed_in": "r²SCAN+U (U = 2.5 eV on Fe)", "before_relaxation": {"source": "a guess, made by putting other elements into another crystal's structure, and relaxing or resizing it with learned potentials", "space_group": "Ia-3d", "cell": {"a": 12.679}, "sites": [["Sr", "24c", 0.125, 0, 0.25], ["Fe", "16a", 0, 0, 0], ["Ge", "24d", 0.375, 0, 0.25], ["O", "96h", 0.0369, 0.0448, 0.6501]]}}, "notes_on_the_results": {"notes": ["Through its 8 O, Sr shares edges with 4 Sr, 4 Fe and 2 Ge, and corners with 4 Ge. Through its 6 O, Fe shares edges with 6 Sr, and corners with 6 Ge. Through its 4 O, Ge shares edges with 2 Sr, and corners with 4 Sr and 4 Fe.", "The relaxed crystal is itself among the listed phases, one built by analogy with a form of Ca₃Fe₂Ge₃O₁₂.", "Occupations of the d shells' natural orbitals, out of 1 for each spin, with U = 2.5 eV on Fe: Fe, majority 1.00 × 3, 0.99 × 2 and minority 0.24 × 2, 0.09 × 2, 0.08."]}, "run_times": {"relaxation_and_ground_state": ["The learned potential PET-OMat, first guess at the structure, which DFT may not use (80 atoms): 10 s on 4 vCPUs (Intel Xeon).", "r²SCAN+U single point, 21 runs (spin-polarised): from 10 s (80 atoms, 2×2×2 k-mesh, light settings) to 3.3 min (80 atoms, 4×4×4 k-mesh) on 16 vCPUs, summing to 15 min.", "r²SCAN+U relaxation (80 atoms, 3×3×3 k-mesh, spin-polarised, 5 steps): 22 s on 16 vCPUs (AMD EPYC).", "r²SCAN+U single point (80 atoms, 2×2×2 k-mesh, light settings): 87 s on 4 vCPUs (Intel Xeon).", "r²SCAN+U single point with band energies, 2 runs (160 atoms, 32 k-points, spin-polarised): 99 s (bands at 6 k-points) and 1.9 min (bands at 4 k-points) on 16 vCPUs (AMD EPYC).", "Together these used 5.1 vCPU-hours."]}}